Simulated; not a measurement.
{"formula": "WOBr4", "space_group": "I4", "property": "point defect", "of": {"defect": "Br vacancy"}, "method": {"name": "DD-RSH-CAM supercell at one k-point, with the atoms held where r²SCAN+rVV10 left them after a search in PBEsol, and corrected for its size", "program": "VASP 6.6.1, with our DFT code for the band gap and the permittivities, and pydefect 0.10.1 for the correction", "known_error": "Seven anion vacancies' levels were 0.2 eV from measured ones on average."}, "notes": ["Charges from +1 to −1 were calculated, in a supercell of 48 atoms whose images lie 11.9 Å apart. There, at one mean-value k-point, away from Γ, VASP relaxed four defect structures with PBEsol, and then, with r²SCAN+rVV10, the best at each charge that the defect held. A relaxation stops, often at its first step in the second functional, once it is predicted to gain under 4 meV more in the first or 8 meV in the second, and that gain is counted. One that runs out of steps may have up to 50 meV left. The size correction (after Kumagai and Oba) uses a static permittivity of 8.2 to 9.4 by axis.", "The remaining notes are on the crystal's structure and ground state.", "The gap of a halide in r²SCAN+rVV10 is typically 25 to 35% too narrow, by our tests.", "With spin–orbit coupling a gap in r²SCAN+rVV10 is usually too narrow, so it needn't be nearer the real one than the gap without."], "caution": "Some of these results are doubtful; see the notes after them.", "structure": {"cell": {"a": 9.03, "c": 3.85}, "sites": [["W", "2a", 0, 0, 0], ["O", "2a", 0, 0, 0.4557], ["Br", "8c", 0.0715, 0.7388, 0.9377]], "relaxed_in": "r²SCAN+rVV10", "starting_structure": "a calculated one from the Materials Project"}, "values": {"host_band_gap_eV": 2.27, "stable_charges": [1, 0], "further_charges_may_be_stable": true, "transition_levels": [{"charges": "+1/0", "above_valence_band_eV": 1.87, "below_conduction_band_eV": 0.4}]}, "ground_state": {"method": "r²SCAN+rVV10", "program": "our DFT code", "energy_above_hull_meV_per_atom": 0, "magnetic_order": "none"}, "notes_on_the_results": {"notes": ["VASP then ran DD-RSH-CAM on two of the defect's structures and on the perfect cell, with the atoms held. Those are the states that were stable in r²SCAN or might become so, and the hybrid hasn't tested any other charge. The valence-band top is the perfect cell's highest level, moved by r²SCAN's step from its k-point to the true top, and the gap of 2.3 eV is DD-RSH-CAM's by our DFT code. These values leave out spin–orbit coupling, which narrows the ground state's gap by 0.21 eV. DD-RSH-CAM's share of exact exchange falls from 100% at short range to 16% at long range, which is the inverse of the crystal's electronic permittivity, and is half way between at 0.4 Å. Where a band edge is made of d levels whose shell isn't full, DD-RSH-CAM's gap can be far too wide: by 1 to 3 eV in the monoxides from MnO to NiO (Liu et al., 2020, J. Phys.: Condens. Matter 32, 015502). In our tests it is 0.7 eV too wide in TiO₂, whose shell is empty, and in LiCoO₂, whose cobalt has no moment, it is 6.5 eV where HSE06 gives 4.2.", "As the Fermi level rises through the gap, the defect's charge goes from +1 to 0. (+1/0) lies 1.87 eV above the valence-band top and 0.40 eV below the conduction-band bottom. No negative state was found to be stable in the gap (but no starting structure put a second electron into the first one's distortion).", "Counting from the valence-band top, the study from r²SCAN+rVV10's energies, in HSE06's gap of 1.8 eV, has (+1/0) at 1.60 eV. That puts (+1/0) 0.21 eV below HSE06's conduction-band bottom. That study's energy at a charge of 0 isn't plain r²SCAN's, whose self-interaction tends to spread a carrier. The trapped electron's energy is taken from its orbital, as calculated in the same structure without that carrier. Not all of that study's levels are settled.", "At a charge of +1, its nearest W (at first 2.46 Å away) moves about 0.45 Å outwards. At a charge of 0, with one unpaired electron and 70% of the atoms' spin on two W, its nearest W (at first 2.46 Å away) moves about 0.4 Å outwards.", "At a charge of 0, DD-RSH-CAM leaves a force of 0.7 eV/Å, net of any in the perfect cell, on an atom, so that state might gain up to some tenths of an eV by relaxing."]}, "run_times": {"this_property": ["Our DFT code, r²SCAN DFPT permittivity and Born charges with their ground state (6 atoms, 160 k-points, further k-points of its own for the field's response): 9 s on 16 vCPUs (AMD EPYC).", "Our DFT code, RPA@r²SCAN dielectric matrix at one q-point with its ground state (6 atoms, 3 k-points, 655 empty bands, 150 eV screening cutoff): 29 s on 16 vCPUs (Intel Xeon).", "Our DFT code, DD-RSH-CAM single point (6 atoms, 162 k-points): 97 s on 16 vCPUs (Intel Xeon).", "Our DFT code, DD-RSH-CAM's screened stand-in single point with band energies (6 atoms, 162 k-points, bands at 1 k-point): 3.8 min on 16 vCPUs (Intel Xeon).", "Our DFT code, r²SCAN single point, 2 runs (6 atoms): 5 s (81 k-points) and 14 s (320 k-points) on 4 vCPUs (AMD EPYC).", "Our DFT code, r²SCAN single point with band energies, 2 runs (6 atoms, 81 k-points): 7 s (bands at 18 k-points) and 14 s (bands at 79 k-points) on 4 vCPUs (AMD EPYC).", "Our DFT code, HSE06 single point with band energies (6 atoms, 162 k-points, bands at 1 k-point): 37 s on 16 vCPUs (AMD EPYC).", "Our DFT code, r²SCAN single point with band energies (6 atoms, 192 k-points, bands at 4 k-points): 12 s on 4 vCPUs (Intel Xeon).", "Our DFT code, r²SCAN DFPT Γ-point phonons, permittivity and Born charges with their ground state (6 atoms, 160 k-points, further k-points of its own for the field's response): 20 s on 16 vCPUs (Intel Xeon).", "pydefect, finite-size charge corrections, 7 runs: 2 to 3 s each on 4 vCPUs (AMD EPYC), summing to 16 s.", "Its runs, timed or not, include those on the perfect crystal, and the semilocal search for the defect's structures."]}}